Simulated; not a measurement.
{"material": "Si₀.₄₀₆₂₅Ge₀.₅₉₃₇₅/Si₀.₀₃₁₂₅Ge₀.₉₆₈₇₅ on Ge(001)", "family": "junctions of silicon, germanium and tin", "design": {"substrate": "Ge", "face": "001", "first": "Si0.40625Ge0.59375", "second": "Si0.03125Ge0.96875"}, "junction": "Si₀.₄₀₆₂₅Ge₀.₅₉₃₇₅/Si₀.₀₃₁₂₅Ge₀.₉₆₈₇₅ on Ge(001)", "substrate": "Ge", "face": "001", "method": "VASP. Each layer is strained to the substrate's lattice and relaxed in r²SCAN+rVV10. Its band edges are HSE06's, plus the shift that spin–orbit coupling gives the valence edge in r²SCAN. A superlattice of the two, relaxed in r²SCAN, lines them up. An alloy's conduction edge is the centre of its lowest unfolded valley. Its valence edge comes from the centre of its cell's three top levels, split again by the standard three-band formula, with its parents' calculated splitting under this strain and the cell's own strength of spin–orbit coupling.", "check_against_measurements": {"summary": "Against 19 measured junctions on (001), the barrier for holes missed by 0.10 eV on average, which passed narrowly. Most were measured by only one laboratory each, 17 have pure silicon as one side, and only three differ in tin, by up to 10%. The four barriers for electrons all join silicon to alloys with at most 35% germanium, so those in germanium-rich or tin alloys are unchecked, as are junctions of germanium with its tin alloys, the (110) face and the gaps.", "properties": {"barrier for holes": {"bar": "met", "least_change_taken_as_resolved": "0.2 eV"}, "barrier for electrons": {"bar": "missed, with only four measured junctions against the six needed, though those were 0.05 eV off on average", "least_change_taken_as_resolved": "0.2 eV"}}}, "limits": "The atoms are at rest and the interfaces abrupt. Each layer is taken as coherent and uniform, whether or not it could be grown so. This method's gaps are mostly too small, by up to about 0.3 eV in cubic III–V compounds, 0.5 in cubic II–VI ones and 0.9 in ZnO, so it can close a narrow gap that is really open. Against the centre of the top levels in cells of 256 atoms, in r²SCAN without spin–orbit coupling, an alloy's valence edge was mostly within 0.04 eV, but up to 0.12 too low in alloys of very unlike anions, whose highest, partly localised level lay up to 0.18 above it. The small cell also mixes the valleys, so the conduction edge can lie 0.3 eV above the cell's lowest level, and is then uncertain by about 0.1.", "definition": "A barrier is the step in energy that a carrier meets in passing from the first layer into the second, as the mean of the superlattice's two interfaces. For electrons it is the second layer's conduction edge less the first's, and for holes the first layer's valence edge less the second's.", "barriers_eV": {"HSE06": {"electrons": 0.239, "holes": -0.157}, "HSE06 with spin–orbit coupling": {"electrons": 0.239, "holes": -0.217}}, "alignment_as_calculated": "of type II, with electrons in the first layer and holes in the second, whose edges lie 0.49 eV apart", "first_layer": {"material": "Si0.40625Ge0.59375", "cell": "one special quasirandom structure of 32 atoms", "unstrained_a_by_Vegards_law_A": 5.561, "mean_strain_in_plane_percent": 1.6, "strain_along_growth_axis_percent": -1.36, "mean_tensile_stress_in_plane_GPa": 2.7, "mean_bond_lengths_A": {"Ge–Ge": 2.457, "Si–Ge": 2.413, "Si–Si": 2.381}, "band_gap_eV": {"HSE06": 0.738, "HSE06 with spin–orbit coupling": 0.71}, "HSE06_valleys_above_conduction_edge_eV": {"Δ": [0.3, 0.3, 0.0], "X": [0.41, 0.41, 0.14], "L": [0.37, 0.36, 0.38, 0.37], "Γ": [1.11]}, "splitting_of_top_two_valence_bands_from_its_parents_under_this_strain_eV": 0.171, "small_cells_own_highest_level_above_the_valence_edge_eV": -0.004, "structure_before_relaxing": {"cell_A": [[7.99, 0.0, 0.0], [0.0, 7.99, 0.0], [0.0, 0.0, 10.957]], "symbols": ["Si", "Si", "Ge", "Ge", "Ge", "Si", "Si", "Ge", "Ge", "Ge", "Ge", "Ge", "Ge", "Si", "Ge", "Ge", "Si", "Ge", "Si", "Ge", "Ge", "Si", "Ge", "Si", "Si", "Ge", "Ge", "Si", "Ge", "Ge", "Si", "Si"], "positions_A": [[0.0, 0.0, 0.685], [1.998, 0.0, 2.054], [1.998, 1.998, 3.424], [0.0, 1.998, 4.794], [0.0, 0.0, 6.163], [1.998, 0.0, 7.533], [1.998, 1.998, 8.903], [0.0, 1.998, 10.272], [0.0, 3.995, 0.685], [1.998, 3.995, 2.054], [1.998, 5.993, 3.424], [0.0, 5.993, 4.794], [0.0, 3.995, 6.163], [1.998, 3.995, 7.533], [1.998, 5.993, 8.903], [0.0, 5.993, 10.272], [3.995, 0.0, 0.685], [5.993, 0.0, 2.054], [5.993, 1.998, 3.424], [3.995, 1.998, 4.794], [3.995, 0.0, 6.163], [5.993, 0.0, 7.533], [5.993, 1.998, 8.903], [3.995, 1.998, 10.272], [3.995, 3.995, 0.685], [5.993, 3.995, 2.054], [5.993, 5.993, 3.424], [3.995, 5.993, 4.794], [3.995, 3.995, 6.163], [5.993, 3.995, 7.533], [5.993, 5.993, 8.903], [3.995, 5.993, 10.272]]}, "structure_after_relaxing": {"cell_A": [[7.99, 0.0, 0.0], [0.0, 7.99, 0.0], [0.0, 0.0, 10.971]], "symbols": ["Si", "Si", "Ge", "Ge", "Ge", "Si", "Si", "Ge", "Ge", "Ge", "Ge", "Ge", "Ge", "Si", "Ge", "Ge", "Si", "Ge", "Si", "Ge", "Ge", "Si", "Ge", "Si", "Si", "Ge", "Ge", "Si", "Ge", "Ge", "Si", "Si"], "positions_A": [[0.026, 0.0, 0.701], [2.009, -0.007, 2.002], [2.006, 1.963, 3.388], [-0.024, 1.987, 4.784], [-0.004, 0.004, 6.237], [2.015, 0.024, 7.569], [2.034, 1.993, 8.902], [0.036, 1.962, 10.272], [-0.004, 3.995, 0.674], [2.036, 4.004, 2.023], [2.033, 6.029, 3.411], [0.013, 6.001, 4.809], [0.027, 3.99, 6.205], [2.01, 3.97, 7.573], [2.029, 5.997, 8.908], [-0.023, 6.029, 10.279], [3.969, 0.005, 0.653], [5.981, 0.028, 2.024], [5.984, 1.993, 3.417], [4.019, 1.984, 4.788], [3.999, -0.025, 6.198], [5.975, -0.029, 7.577], [5.958, 1.963, 8.932], [3.962, 1.99, 10.295], [3.999, 3.992, 0.627], [5.953, 3.968, 2.047], [5.959, 5.998, 3.441], [3.984, 6.005, 4.811], [3.967, 4.018, 6.168], [5.979, 4.026, 7.582], [5.961, 6.028, 8.939], [4.015, 6.002, 10.301]]}}, "second_layer": {"material": "Si0.03125Ge0.96875", "cell": "one special quasirandom structure of 32 atoms", "unstrained_a_by_Vegards_law_A": 5.643, "mean_strain_in_plane_percent": 0.12, "strain_along_growth_axis_percent": -0.06, "mean_tensile_stress_in_plane_GPa": 0.1, "mean_bond_lengths_A": {"Ge–Ge": 2.447, "Si–Ge": 2.409}, "band_gap_eV": {"HSE06": 0.82, "HSE06 with spin–orbit coupling": 0.733}, "HSE06_valleys_above_conduction_edge_eV": {"L": [0.0, 0.0, 0.0, 0.0], "Γ": [0.14], "Δ": [0.22, 0.22, 0.2], "X": [0.39, 0.39, 0.37]}, "splitting_of_top_two_valence_bands_from_its_parents_under_this_strain_eV": 0.011, "small_cells_own_highest_level_above_the_valence_edge_eV": -0.001, "structure_before_relaxing": {"cell_A": [[7.99, 0.0, 0.0], [0.0, 7.99, 0.0], [0.0, 0.0, 11.273]], "symbols": ["Si", "Ge", "Ge", "Ge", "Ge", "Ge", "Ge", "Ge", "Ge", "Ge", "Ge", "Ge", "Ge", "Ge", "Ge", "Ge", "Ge", "Ge", "Ge", "Ge", "Ge", "Ge", "Ge", "Ge", "Ge", "Ge", "Ge", "Ge", "Ge", "Ge", "Ge", "Ge"], "positions_A": [[0.0, 0.0, 0.705], [1.998, 0.0, 2.114], [1.998, 1.998, 3.523], [0.0, 1.998, 4.932], [0.0, 0.0, 6.341], [1.998, 0.0, 7.75], [1.998, 1.998, 9.159], [0.0, 1.998, 10.568], [0.0, 3.995, 0.705], [1.998, 3.995, 2.114], [1.998, 5.993, 3.523], [0.0, 5.993, 4.932], [0.0, 3.995, 6.341], [1.998, 3.995, 7.75], [1.998, 5.993, 9.159], [0.0, 5.993, 10.568], [3.995, 0.0, 0.705], [5.993, 0.0, 2.114], [5.993, 1.998, 3.523], [3.995, 1.998, 4.932], [3.995, 0.0, 6.341], [5.993, 0.0, 7.75], [5.993, 1.998, 9.159], [3.995, 1.998, 10.568], [3.995, 3.995, 0.705], [5.993, 3.995, 2.114], [5.993, 5.993, 3.523], [3.995, 5.993, 4.932], [3.995, 3.995, 6.341], [5.993, 3.995, 7.75], [5.993, 5.993, 9.159], [3.995, 5.993, 10.568]]}, "structure_after_relaxing": {"cell_A": [[7.99, 0.0, 0.0], [0.0, 7.99, 0.0], [0.0, 0.0, 11.279]], "symbols": ["Si", "Ge", "Ge", "Ge", "Ge", "Ge", "Ge", "Ge", "Ge", "Ge", "Ge", "Ge", "Ge", "Ge", "Ge", "Ge", "Ge", "Ge", "Ge", "Ge", "Ge", "Ge", "Ge", "Ge", "Ge", "Ge", "Ge", "Ge", "Ge", "Ge", "Ge", "Ge"], "positions_A": [[-0.0, 0.0, 0.705], [1.97, -0.0, 2.092], [1.993, 1.993, 3.518], [0.0, 1.998, 4.934], [0.0, -0.0, 6.344], [1.998, 0.0, 7.755], [1.993, 1.993, 9.171], [0.0, 1.97, 10.597], [0.0, 3.995, 0.705], [1.997, 3.995, 2.115], [1.993, 5.998, 3.518], [-0.0, 5.993, 4.934], [-0.0, 3.995, 6.344], [1.993, 3.995, 7.761], [1.993, 5.997, 9.171], [-0.0, 6.021, 10.597], [3.995, -0.0, 0.705], [6.021, 0.0, 2.092], [5.997, 1.993, 3.518], [3.995, 1.993, 4.928], [3.995, 0.0, 6.344], [5.993, -0.0, 7.755], [5.998, 1.993, 9.171], [3.995, 1.997, 10.574], [3.995, 3.995, 0.705], [5.993, 3.995, 2.115], [5.997, 5.998, 3.518], [3.995, 5.997, 4.928], [3.995, 3.995, 6.344], [5.997, 3.995, 7.761], [5.998, 5.997, 9.171], [3.995, 5.993, 10.574]]}}, "superlattice_before_relaxing": {"cell_A": [[7.99, 0.0, 0.0], [0.0, 7.99, 0.0], [0.0, 0.0, 33.375]], "symbols": ["Si", "Si", "Ge", "Ge", "Ge", "Si", "Si", "Ge", "Ge", "Ge", "Ge", "Ge", "Ge", "Si", "Ge", "Ge", "Si", "Ge", "Si", "Ge", "Ge", "Si", "Ge", "Si", "Si", "Ge", "Ge", "Si", "Ge", "Ge", "Si", "Si", "Si", "Si", "Ge", "Ge", "Ge", "Ge", "Ge", "Ge", "Si", "Ge", "Si", "Ge", "Si", "Ge", "Ge", "Si", "Si", "Ge", "Ge", "Ge", "Ge", "Ge", "Ge", "Ge", "Ge", "Ge", "Ge", "Ge", "Ge", "Ge", "Ge", "Ge", "Ge", "Ge", "Ge", "Ge", "Ge", "Ge", "Ge", "Ge", "Ge", "Ge", "Ge", "Ge", "Ge", "Ge", "Ge", "Ge", "Si", "Ge", "Ge", "Ge", "Ge", "Ge", "Ge", "Ge", "Ge", "Ge", "Ge", "Ge", "Ge", "Ge", "Ge", "Ge"], "positions_A": [[0.026, 0.0, 0.701], [2.009, 7.983, 2.002], [2.006, 1.963, 3.388], [7.967, 1.987, 4.784], [7.987, 0.004, 6.237], [2.015, 0.024, 7.569], [2.034, 1.993, 8.902], [0.036, 1.962, 10.272], [7.986, 3.995, 0.674], [2.036, 4.004, 2.023], [2.033, 6.029, 3.411], [0.013, 6.001, 4.809], [0.027, 3.99, 6.205], [2.01, 3.97, 7.573], [2.029, 5.997, 8.908], [7.967, 6.029, 10.279], [3.969, 0.005, 0.653], [5.981, 0.028, 2.024], [5.984, 1.993, 3.417], [4.019, 1.984, 4.788], [3.999, 7.966, 6.198], [5.975, 7.961, 7.577], [5.958, 1.963, 8.932], [3.962, 1.99, 10.295], [3.999, 3.992, 0.627], [5.953, 3.968, 2.047], [5.959, 5.998, 3.441], [3.984, 6.005, 4.811], [3.967, 4.018, 6.168], [5.979, 4.026, 7.582], [5.961, 6.028, 8.939], [4.015, 6.002, 10.301], [0.026, 0.0, 11.672], [2.009, 7.983, 12.973], [2.006, 1.963, 14.359], [7.967, 1.987, 15.755], [7.986, 3.995, 11.645], [2.036, 4.004, 12.994], [2.033, 6.029, 14.382], [0.013, 6.001, 15.78], [3.969, 0.005, 11.625], [5.981, 0.028, 12.995], [5.984, 1.993, 14.388], [4.019, 1.984, 15.759], [3.999, 3.992, 11.598], [5.953, 3.968, 13.018], [5.959, 5.998, 14.412], [3.984, 6.005, 15.782], [0.0, 0.0, 17.162], [1.97, 7.99, 18.548], [1.993, 1.993, 19.975], [0.0, 1.998, 21.391], [0.0, 7.99, 22.801], [1.998, 0.0, 24.211], [1.993, 1.993, 25.627], [0.0, 1.97, 27.054], [0.0, 3.995, 17.161], [1.997, 3.995, 18.572], [1.993, 5.998, 19.975], [0.0, 5.993, 21.391], [7.99, 3.995, 22.801], [1.993, 3.995, 24.217], [1.993, 5.997, 25.627], [7.99, 6.021, 27.054], [3.995, 7.99, 17.162], [6.021, 0.0, 18.548], [5.997, 1.993, 19.975], [3.995, 1.993, 21.385], [3.995, 0.0, 22.801], [5.993, 0.0, 24.211], [5.998, 1.993, 25.627], [3.995, 1.997, 27.03], [3.995, 3.995, 17.162], [5.993, 3.995, 18.572], [5.997, 5.998, 19.975], [3.995, 5.997, 21.385], [3.995, 3.995, 22.801], [5.997, 3.995, 24.217], [5.998, 5.997, 25.627], [3.995, 5.993, 27.03], [0.0, 0.0, 28.441], [1.97, 7.99, 29.827], [1.993, 1.993, 31.254], [0.0, 1.998, 32.67], [0.0, 3.995, 28.44], [1.997, 3.995, 29.851], [1.993, 5.998, 31.254], [0.0, 5.993, 32.67], [3.995, 7.99, 28.441], [6.021, 0.0, 29.827], [5.997, 1.993, 31.254], [3.995, 1.993, 32.664], [3.995, 3.995, 28.441], [5.993, 3.995, 29.851], [5.997, 5.998, 31.254], [3.995, 5.997, 32.664]]}, "superlattice_after_relaxing": {"cell_A": [[7.99, 0.0, 0.0], [0.0, 7.99, 0.0], [0.0, 0.0, 33.375]], "symbols": ["Si", "Si", "Ge", "Ge", "Ge", "Si", "Si", "Ge", "Ge", "Ge", "Ge", "Ge", "Ge", "Si", "Ge", "Ge", "Si", "Ge", "Si", "Ge", "Ge", "Si", "Ge", "Si", "Si", "Ge", "Ge", "Si", "Ge", "Ge", "Si", "Si", "Si", "Si", "Ge", "Ge", "Ge", "Ge", "Ge", "Ge", "Si", "Ge", "Si", "Ge", "Si", "Ge", "Ge", "Si", "Si", "Ge", "Ge", "Ge", "Ge", "Ge", "Ge", "Ge", "Ge", "Ge", "Ge", "Ge", "Ge", "Ge", "Ge", "Ge", "Ge", "Ge", "Ge", "Ge", "Ge", "Ge", "Ge", "Ge", "Ge", "Ge", "Ge", "Ge", "Ge", "Ge", "Ge", "Ge", "Si", "Ge", "Ge", "Ge", "Ge", "Ge", "Ge", "Ge", "Ge", "Ge", "Ge", "Ge", "Ge", "Ge", "Ge", "Ge"], "positions_A": [[0.019, -0.002, 0.688], [2.001, 7.988, 1.997], [2.003, 1.961, 3.392], [7.966, 1.988, 4.789], [7.987, 0.004, 6.241], [2.015, 0.025, 7.572], [2.034, 1.994, 8.904], [0.036, 1.963, 10.272], [7.985, 3.997, 0.671], [2.033, 3.999, 2.027], [2.031, 6.032, 3.408], [0.015, 6.001, 4.815], [0.028, 3.989, 6.209], [2.01, 3.969, 7.576], [2.028, 5.996, 8.909], [7.967, 6.029, 10.28], [3.976, 0.004, 0.677], [5.988, 0.021, 2.032], [5.987, 1.992, 3.417], [4.02, 1.984, 4.789], [3.998, 7.965, 6.201], [5.975, 7.961, 7.58], [5.957, 1.964, 8.934], [3.961, 1.992, 10.294], [4.0, 3.991, 0.646], [5.957, 3.974, 2.054], [5.962, 5.998, 3.451], [3.982, 6.005, 4.812], [3.966, 4.018, 6.17], [5.979, 4.027, 7.583], [5.96, 6.027, 8.94], [4.014, 6.001, 10.3], [0.027, 0.001, 11.669], [2.01, 7.981, 12.972], [2.005, 1.964, 14.354], [7.968, 1.967, 15.756], [7.986, 3.995, 11.643], [2.034, 4.006, 12.993], [2.034, 6.029, 14.388], [0.004, 6.023, 15.78], [3.967, 0.004, 11.62], [5.979, 0.029, 12.985], [5.986, 1.987, 14.383], [4.018, 1.985, 15.754], [3.998, 3.992, 11.598], [5.954, 3.967, 13.017], [5.959, 6.003, 14.4], [3.994, 6.005, 15.779], [-0.004, 0.004, 17.162], [1.969, 7.992, 18.542], [1.995, 1.993, 19.969], [-0.0, 1.999, 21.384], [0.0, 7.991, 22.797], [1.997, 0.0, 24.21], [1.993, 1.994, 25.628], [-0.0, 1.971, 27.056], [0.001, 3.991, 17.153], [2.001, 3.993, 18.562], [1.992, 5.997, 19.967], [0.001, 5.991, 21.388], [7.991, 3.994, 22.799], [1.993, 3.995, 24.217], [1.993, 5.996, 25.628], [7.99, 6.02, 27.055], [3.999, 7.969, 17.159], [6.021, -0.004, 18.55], [5.995, 1.995, 19.967], [3.995, 1.994, 21.381], [3.995, -0.0, 22.798], [5.993, -0.0, 24.209], [5.998, 1.994, 25.627], [3.995, 1.999, 27.031], [3.994, 4.015, 17.139], [5.99, 3.999, 18.561], [5.998, 5.995, 19.974], [3.994, 5.996, 21.381], [3.995, 3.995, 22.8], [5.998, 3.995, 24.216], [5.998, 5.997, 25.627], [3.996, 5.991, 27.03], [0.001, -0.001, 28.441], [1.972, 7.989, 29.825], [1.994, 1.988, 31.252], [0.004, 1.968, 32.673], [-0.001, 3.996, 28.447], [1.997, 3.996, 29.857], [1.996, 6.002, 31.259], [-0.002, 6.022, 32.672], [3.995, 7.99, 28.437], [6.019, 0.0, 29.822], [5.997, 1.982, 31.259], [3.992, 1.986, 32.674], [3.996, 3.995, 28.447], [5.994, 3.995, 29.863], [5.995, 6.008, 31.257], [3.998, 6.004, 32.681]]}, "run_times": ["r²SCAN+rVV10 relaxation of a strained layer in VASP, 2 runs (32 atoms): 1,240 to 2,545 s each on 16 vCPUs (AMD EPYC).", "r²SCAN and HSE06 levels of a strained layer in VASP, 2 runs (32 atoms): 2,267 to 2,916 s each on 16 vCPUs (AMD EPYC).", "r²SCAN levels of a strained layer, without and with spin–orbit coupling, in VASP, 2 runs (32 atoms): 754 to 1,216 s each on 16 vCPUs (AMD EPYC).", "r²SCAN relaxation of the superlattice in VASP (96 atoms): 494 s on 60 vCPUs (AMD EPYC)."]}